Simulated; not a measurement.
{"formula": "BaCuIn2", "space_group": "Cmcm", "property": "optical response and colour of a metal", "method": {"name": "r²SCAN", "program": "dft", "known_error": "In our tests on 21 metals, its reflectance near 633 nm missed the measured one by 4 percentage points in the median, but by 19 to 28 in copper, TiN and AuAl₂, and in an earlier test by 38 in VN."}, "notes": ["The spectrum is that of independent particles, without local fields or spin–orbit coupling. The free electrons' damping isn't calculated, but taken as 0.1 eV. The transitions between bands are smeared by 0.1 eV, and their lifetimes, which would smooth peaks and dips, are left out.", "A reflectance is a flat surface's at normal incidence, and the colour is that of its mirror reflection in daylight. They and ε are means over polarisations. The film is free-standing and has that mean ε, and the sunlight is AM1.5G. The sphere is far smaller than the wavelength, and a value for a range is a mean over photon energy. The dip is the lowest clear local minimum from 390 to 750 nm, and its place is only rough.", "r²SCAN puts the filled d bands of Cu too high, so any transitions from them begin too low, in a true metal by some tenths of an eV.", "The lowest plasmon is taken as the first energy at which ε₁ rises through zero with an ε₂ under 2, or under 5 if that zero is sharp. The strongest peak of energy loss can lie far higher. Over 8 eV ε₁ often grazes zero, so the plasmon can be many eV wide, and another zero could have counted. Its energy hasn't been tested against measurement."], "structure": {"cell": {"a": 4.4, "b": 12.627, "c": 7.842}, "sites": [["Ba", "4c", 0, 0.0416, 0.25], ["Cu", "4c", 0, 0.7655, 0.25], ["In", "8f", 0, 0.327, 0.0594]], "relaxed_in": "r²SCAN", "starting_structure": "a calculated one from the Alexandria database"}, "values": {"unscreened_plasma_energy_of_free_electrons_eV": 3.95, "least_unscreened_plasma_energy_over_polarisations_eV": 3.48, "polarisation_of_plasmon_and_onset": "along c", "lowest_plasmon_eV": 10.01, "interband_onset_eV": null, "reflectance_percent": {"450 nm": 50, "550 nm": 49, "633 nm": 52, "650 nm": 53}, "permittivity_at_633_nm": {"ε1": -0.41, "ε2": 17}, "dip_in_reflectance": {"wavelength_nm": 580, "reflectance_percent": 48}, "interband_ε2": {"0.5 eV": 36, "0.75 eV": 24, "1 eV": 21, "1.25 eV": 18, "1.5 eV": 20, "2 eV": 16, "3 eV": 15, "5 eV": 4.9}, "plasmonic_quality_−ε1/ε2_at_633_nm": 0.02, "colour_CIELAB": {"L*": 76, "a*": 0, "b*": -1, "C*": 1}, "sunlight_absorbed_by_an_opaque_piece_percent": 45, "daylight_through_a_10_nm_film_percent": 26, "width_of_hyperbolic_range_eV": 0.0, "absorption_of_a_small_sphere_in_water_um2_per_um3": {"400 to 700 nm": 16, "700 to 1350 nm": 6.5}, "mean_interband_ε2_from_800_to_2500_nm": 22}, "ground_state": {"method": "r²SCAN", "program": "dft", "energy_above_hull_meV_per_atom": 91, "magnetic_order": "none"}, "notes_on_the_results": {"notes": ["The free electrons' plasma energy is 3.95 eV (3.9 along a, 3.5 along b and 4.4 along c). The plasmon is given for light polarised along c, where the crystal conducts best. That polarisation's ε₁ first rises through zero at 1.36 eV, but with an ε₂ of 14 that is too damped to count as a plasmon. The lowest zero that is sharp, or has little loss, is the plasmon at 10.01 eV.", "For light polarised along c, the ε₂ of the transitions between bands is already over 1 at 0.3 eV, the lowest energy that is looked at, so no onset is given. A clear window, in which it stays under 1 just above the plasmon, is looked for only where the plasmon lies under 5 eV.", "At 633 nm, by axis, ε is −2.7 + 15i along a, −0.50 + 14i along b and 2.0 + 23i along c. Depending on the polarisation, it reflects 52% along a, 48% along b and 55% along c, a contrast of 6 points by the unrounded values.", "The absorption of a small sphere of it in water has no strong, clear peak between 0.5 and 5 eV, but rises to 114 μm² per μm³ by 5 eV. The sphere's plasmon needs ε₁ near −3.5 and a small ε₂.", "From 2.22 eV to 3.07 eV, ε₁ is negative for one polarisation and positive for another, and that is the widest of several such stretches. But to count as hyperbolic it has to be larger in size than ε₂ in both, and no such range is 0.05 eV wide. Within that stretch it comes nearest at 2.39 eV, where ε is 0.51 + 17i along a, 2.3 + 13i along b and −4.4 + 24i along c."]}, "run_times": {"this_property": ["r²SCAN single point with independent-particle optics (8 atoms, 300 k-points, 126 bands, k·p interpolation between the k-points): 2.4 min on 4 vCPUs (AMD EPYC)."]}}